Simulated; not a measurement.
{"formula": "Cu2CdSiSe2S2", "space_group": "C2", "property": "large polarons", "method": {"name": "r²SCAN, by Fröhlich's model and Feynman's solution of it, from the band masses, the Born charges and the vibrations at Γ", "program": "dft", "known_error": "In our tests on six simple semiconductors and halides, the electrons' coupling lay within 20% of the value that follows from measurements in five (listed by Devreese, arXiv:cond-mat/0004497) and was half of it in CuCl (whose measured phonon we took from memory), and holes, edges of d or f bands and compounds of Pb, Bi or Po weren't tested."}, "notes": ["Spin–orbit coupling is left out. Where an edge is made of the levels of Se, other than s levels, it can change that carrier's mass severalfold, and the other values change with the mass.", "Masses are in electron masses, at the polar phonons' energy from each band edge, and α is the Fröhlich coupling. The model leaves out short-range forces, which can trap a carrier whatever its α.", "Here k is in the reciprocal vectors of the cell that is given.", "The remaining notes are on the crystal's structure and ground state.", "r²SCAN puts Cu's and Ag's filled d levels too high, so such a compound's gap is typically 0.6 to 1.1 eV too narrow, and can close."], "caution": "Some of these results are doubtful; see the notes after them.", "structure": {"cell": {"a": 11.878, "b": 5.59, "c": 5.598, "beta": 117.18}, "sites": [["Cu", "4c", 0.2504, 0, 0.2791], ["Cd", "2a", 0, 0.4972, 0], ["Si", "2b", 0, 0.018, 0.5], ["Se", "4c", 0.1342, 0.7866, 0.8546], ["S", "4c", 0.1269, 0.2277, 0.4059]], "relaxed_in": "r²SCAN", "starting_structure": "a calculated one from the Open Quantum Materials Database"}, "values": {"electron_frohlich_coupling": 0.335, "electron_polaron_binding_meV": 9.3, "electron_polaron_mass_m_e": 0.18, "hole_frohlich_coupling": 0.775, "hole_polaron_binding_meV": 22, "hole_polaron_mass_m_e": 1.0, "mean_longitudinal_polar_phonon_meV": 28}, "ground_state": {"method": "r²SCAN", "program": "dft", "energy_above_hull_meV_per_atom": 12, "magnetic_order": "none"}, "notes_on_the_results": {"notes": ["ε∞ is 7.55 and ε₀ is 10.3, and 1/ε∞ − 1/ε₀, as a mean over directions, is 0.0354. The longitudinal polar modes that screen most lie between 9 and 61 meV. One mean stands for them only roughly.", "Electrons, at Γ: the conductivity mass is 0.17, and α uses ⟨√m⟩² = 0.16. Summed over the polar modes, α is 0.33, and with a mean phonon of 28 meV the length √(ħ/2mω) is 29.1 Å. The polaron is bound by 9.3 meV, and its mass is 0.18.", "Holes, at Γ: the conductivity mass is 0.87, and α uses ⟨√m⟩² = 0.86, over 2 bands. Summed over the polar modes, α is 0.77, and with a mean phonon of 28 meV the length √(ħ/2mω) is 12.7 Å. The polaron is bound by 21.6 meV, and its mass is 1.0. By direction and band, the masses run from about 0.23 to 3.5 or more, so one mass stands for them only roughly. Another valley at the zone-boundary point k = (0.5, 0.5, −0.5), 0.15 eV further from the gap, is left out.", "Each band within 0.12 eV of an edge is calculated out to 0.4 Å⁻¹ from it, and interpolated smoothly between the calculated directions. The conductivity mass is from the carriers' mean squared speed in those bands, by Boltzmann's weights. Their kT is set to two fifths of the phonons' energy, so that a parabolic band's current would be carried at that energy.", "For the coupling and the range of masses, a band is taken as a parabola in each direction, which understates α and the polaron's mass where it flattens further out. Where it doesn't reach the phonons' energy, the parabola is fitted where it comes nearest to that, and is rough. In the coupling, a split-off band counts by its Boltzmann factor at 300 K, or is left out if it's over 0.04 eV away and flat in some direction. A polaron's mass is the conductivity mass times the factor that Feynman's whole solution gives for the ellipsoid that best fits its band.", "With so narrow a calculated gap, ε∞ and a light band's mass can be far off, and the polarons' values with them."]}, "run_times": {"this_property": ["r²SCAN DFPT Γ-point phonons, permittivity and Born charges with their ground state (8 atoms, 128 k-points, 363-point k-mesh for the density and further k-points of its own for the field's response): 6.0 min on 4 vCPUs (Intel Xeon 6975P-C).", "r²SCAN single point with band energies, 4 runs (8 atoms, 60 k-points): from 10 s (bands at 16 k-points) to 26 s (bands at 105 k-points) on 4 vCPUs (AMD EPYC), summing to 59 s.", "Together these used 28 vCPU-minutes."]}}